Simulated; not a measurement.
{"formula": "Sr2Pt4Zn3Sb", "space_group": "P-4m2", "property": "relaxed structure and formation energy", "method": {"name": "r²SCAN", "program": "our DFT code", "known_error": "On alloys and other crystals with few anions or none in our tests, it missed measured formation enthalpies by 0.05 eV per atom and volumes by 1.5% on average. Its competing phases and elements may have used any of our builds. Put on one zero, their energies agreed within 0.13 meV per atom in nine of ten, but about one magnetic run in fifty ended in another state."}, "notes": ["A learned potential took the relaxation's first steps, and DFT finished it. No distortion of lower symmetry was looked for, except any that an order of spins or orbitals brings, so the crystal may be unstable against one.", "The values with spin–orbit coupling rest on a further run, with no atom moved. All the others leave it out. In our tests on six compounds, our DFT code and VASP differed by 0.01 eV per atom on average in the coupling's effect on the formation energy.", "The hull is built from a list of measured and predicted phases of these elements, in the same method. Most of those were relaxed by a learned potential and then loosely by DFT, which in a few left the potential's cell as it was.", "In our tests the cohesive energies of 22 transition metals missed by 0.4 eV per atom on average, and a compound carries its elements' errors in proportion.", "The states at the Fermi level are averaged over about 0.1 eV.", "A label such as Pt1 counts that element's sites, in the structure's order.", "Our list of phases has no other structure of this formula, so none was compared."], "values": {"formation_energy_eV_per_atom": -0.766, "energy_above_hull_meV_per_atom": 99, "cohesive_energy_eV_per_atom": 4.09, "band_gap_eV": 0.0, "states_at_fermi_level_per_eV_per_atom": 0.32, "unenhanced_sommerfeld_coefficient_mJ_per_K2_per_mol_of_atoms": 0.76, "density_g_per_cm3": 10.41, "volume_Å3_per_atom": 20.31, "magnetic_order": "none", "formation_energy_with_spin_orbit_eV_per_atom": -0.732, "band_gap_with_spin_orbit_eV": 0.0, "states_at_fermi_level_with_spin_orbit_per_eV_per_atom": 0.34, "dimensions_of_bonding": 3, "is_polar": false, "nearest_neighbours_Å": {"Pt–Zn": 2.52, "Pt–Sb": 2.62, "Sr–Pt": 3.31}, "neighbours": {"Sr": "8 Pt (4 at 3.31 and 4 at 3.39 Å), 6 Zn (4 at 3.32 and 2 at 3.55 Å) and 2 Sb at 3.55 Å", "Pt1 and Pt2": "4 Zn at 2.56 Å, 4 Pt at 3.11 Å and 4 Sr at 3.31 Å [distorted cuboctahedron]", "Pt3": "3 Zn (1 at 2.52 and 2 at 2.62 Å), 2 Sb at 2.62 Å and 4 Sr at 3.39 Å", "Zn1": "4 Pt at 2.62 Å, 4 Sb at 3.11 Å and 4 Sr at 3.55 Å [distorted cuboctahedron]", "Zn2": "5 Pt (1 at 2.52 and 4 at 2.56 Å) and 4 Sr at 3.32 Å", "Sb": "4 Pt at 2.62 Å, 4 Zn at 3.11 Å and 4 Sr at 3.55 Å [distorted cuboctahedron]"}, "lowest_mixture_of_other_formulas": [{"formula": "SrPt3Zn2", "space_group": "P6/mmm", "share_of_atoms": 0.48, "formation_energy_eV_per_atom": -0.828, "structure_is_from": "Alexandria"}, {"formula": "PtZn", "space_group": "P4/mmm", "share_of_atoms": 0.28, "formation_energy_eV_per_atom": -0.632, "structure_is_from": "the Materials Project"}, {"formula": "Sr5Sb4", "space_group": "Cmce", "share_of_atoms": 0.18, "formation_energy_eV_per_atom": -1.251, "structure_is_by_analogy": true}, {"formula": "SrPtSb", "space_group": "I4_1md", "share_of_atoms": 0.06, "formation_energy_eV_per_atom": -1.09, "structure_is_from": "Alexandria"}], "energy_above_that_mixture_meV_per_atom": 99}, "structure": {"cell": {"a": 4.392, "c": 10.529}, "sites": [["Sr", "2g", 0, 0.5, 0.2354], ["Pt", "1a", 0, 0, 0], ["Pt", "1b", 0.5, 0.5, 0], ["Pt", "2g", 0, 0.5, 0.6353], ["Zn", "1c", 0.5, 0.5, 0.5], ["Zn", "2g", 0, 0.5, 0.8748], ["Sb", "1d", 0, 0, 0.5]], "relaxed_in": "r²SCAN", "before_relaxation": {"source": "a calculated one from the Alexandria database", "space_group": "P-4m2", "cell": {"a": 4.426, "c": 10.673}, "sites": [["Sr", "2g", 0, 0.5, 0.2347], ["Pt", "1a", 0, 0, 0], ["Pt", "1b", 0.5, 0.5, 0], ["Pt", "2g", 0, 0.5, 0.6351], ["Zn", "1c", 0.5, 0.5, 0.5], ["Zn", "2g", 0, 0.5, 0.8735], ["Sb", "1d", 0, 0, 0.5]]}}, "notes_on_the_results": {"notes": ["The formation energy is relative to fcc Sr (ferromagnetic in r²SCAN, unlike the real metal; the moments lower that metal by about 8 meV per Sr atom), fcc Pt, hcp Zn and rhombohedral Sb.", "No lower state came from starting with parallel or opposed spins."]}, "run_times": {"relaxation_and_ground_state": ["The learned potential PET-MAD, first guess at the structure, which DFT may not use (10 atoms): 15 s on 4 vCPUs (AMD EPYC).", "Our DFT code, r²SCAN single point, 8 runs (10 atoms): from 10 s (196 k-points, light settings) to 30 s (192 k-points, spin-polarised, light settings) on 4 vCPUs (AMD EPYC), summing to 2.6 min.", "Our DFT code, r²SCAN single point, 4 runs (20 atoms, spin-polarised, light settings): from 13 s to 36 s (both of those: 98 k-points) on 16 vCPUs, summing to 1.8 min.", "Our DFT code, r²SCAN relaxation (10 atoms, 196 k-points, 6 steps): 14 s on 16 vCPUs (AMD EPYC).", "Our DFT code, r²SCAN single point with band energies (10 atoms, 256 k-points, bands at 121 k-points): 33 s on 16 vCPUs (Intel Xeon).", "Our DFT code, r²SCAN single point with density of states (10 atoms, 147 k-points, 1,176-point k-mesh for the density of states): 9 s on 16 vCPUs (AMD EPYC).", "Our DFT code, r²SCAN+SOC single point with density of states (10 atoms, 147 k-points, 1,176-point k-mesh for the density of states): 49 s on 16 vCPUs (Intel Xeon).", "Together these used 68 vCPU-minutes."]}}